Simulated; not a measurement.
{"formula": "La3Pt4Sn4", "space_group": "Immm", "property": "orbital make-up of the electronic states", "method": {"name": "r²SCAN, with Löwdin's projections of the states", "program": "our DFT code", "known_error": "In our tests on 61 crystals, our DFT code and VASP agreed within 0.05 eV on a centre and 1 point on a share nine times in ten, but another choice of orbitals often changes a share by 10 to 60% of itself, and typically moves a centre by 0.1 eV, or by 0.3 for an early metal's d and 0.7 for a metal's p."}, "notes": ["Our DFT code projects the states on free atoms' orbitals, made orthogonal by Löwdin's method, and our own script averages over energy, so counts and shares are approximate.", "A shell's centre is the mean energy of the middle 80% of its filled states, over all its element's atoms, and its marks are the means around their 10% and 90% points. Its count includes its share of the bonds, so a formally empty shell has one too.", "Energies are from the Fermi level, and states are counted down to −12 eV, or −17 for La 5d, Sn 5s and Sn 5p. A shell may have gaps between its marks, so its centre is a mean and needn't be a level. Weight in a distant band can pull a mark far out, and the centre too.", "Densities of states are of both spins, and are converged to about 5%, except beside narrow peaks and in dips. Those at the Fermi level are averaged over about 0.1 eV, so beside a steep edge they take in its tail.", "The rest of the states lies in shells that aren't named, such as most elements' outer s, or in no orbital, as between the atoms. Most metals' empty p shells aren't projected on, so their neighbours' counts and shares take in part of that weight.", "The d shell of La is wide enough to take in part of the neighbours' states, so its weight in the filled states and at the Fermi level can be too high.", "The f shell of La is empty in the free atom, so its count is mixed in from other states, and its weight in the filled states and at the Fermi level depends much on the projection.", "These states are calculated without spin–orbit coupling, which would split Pt 5d and Sn 5p."], "caution": "The crystal's structure or ground state is in some doubt; see the notes after the results.", "values": {"filled_shells": {"La 5d": {"electrons_per_atom": 2.0, "centre_eV": -2.38, "lower_mark_eV": -6.8, "upper_mark_eV": -0.3}, "La 4f": {"electrons_per_atom": 0.2, "centre_eV": -1.74, "lower_mark_eV": -4.5, "upper_mark_eV": -0.2}, "Pt 5d": {"electrons_per_atom": 9.1, "centre_eV": -3.28, "lower_mark_eV": -4.7, "upper_mark_eV": -1.8}, "Sn 5s": {"electrons_per_atom": 1.3, "centre_eV": -7.87, "lower_mark_eV": -9.2, "upper_mark_eV": -2.8}, "Sn 5p": {"electrons_per_atom": 2.8, "centre_eV": -2.9, "lower_mark_eV": -5.5, "upper_mark_eV": -0.5}}, "states_at_the_fermi_level_per_eV_per_atom": 0.56, "mean_states_per_eV_per_atom_in_ranges_from_the_fermi_level": {"−1.5 to 0 eV": 0.61, "−0.3 to 0 eV": 0.61, "0 to 0.3 eV": 0.58, "0 to 1.5 eV": 0.48}, "shares_at_the_fermi_level_percent": {"La 5d": 36, "Sn 5p": 29, "Pt 5d": 20, "La 4f": 4, "Sn 5s": 2, "the rest": 9}, "states_at_the_fermi_level_per_eV_per_atom_of_its_element": {"La 5d": 0.74, "La 4f": 0.086, "Pt 5d": 0.3, "Sn 5s": 0.029, "Sn 5p": 0.45}}, "structure": {"cell": {"a": 4.386, "b": 4.705, "c": 26.305}, "sites": [["La", "2a", 0, 0, 0], ["La", "4j", 0.5, 0, 0.3487], ["Pt", "4i", 0, 0, 0.2535], ["Pt", "4j", 0.5, 0, 0.0968], ["Sn", "4i", 0, 0, 0.4466], ["Sn", "4j", 0.5, 0, 0.1965]], "relaxed_in": "r²SCAN", "starting_structure": "a guess, made by putting other elements into a known structure and scaling its cell"}, "ground_state": {"method": "r²SCAN", "program": "our DFT code", "energy_above_hull_meV_per_atom": 89, "magnetic_order": "none"}, "notes_on_the_results": {"notes": ["Within 1.5 eV of the Fermi level the density of states, per eV and atom and averaged over about 0.1 eV, is highest (0.75) at −0.40 eV. Within 1.5 eV of the Fermi level it is lowest (0.35) at +1.20 eV.", "The remaining notes are on the crystal's structure and ground state.", "Another structure of this formula, one from Alexandria in space group Immm too but with its atoms arranged differently, lies 36 meV per atom below the crystal."]}, "run_times": {"this_property": ["Our DFT code, r²SCAN single point with density of states (11 atoms, 8×8×8 k-mesh, 15×15×15 k-mesh for the density of states): 67 s on 16 vCPUs (AMD EPYC)."]}}